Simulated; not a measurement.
{"formula": "Pu2O2(CN2)", "space_group": "P-3m1", "property": "magnetic ordering temperature, exchange couplings and magnons", "method": {"name": "r²SCAN fit to collinear orders' energies, with a classical Monte Carlo", "program": "The DFT code and UppASD 6.0.2", "known_error": "Our tests had too few crystals with such spins to give its error."}, "notes": ["These values belong to the calculated collinear order, which may well not be the real one, and another order would have others.", "The couplings are from the energies of collinear orders, with the relaxed crystal held. 15 runs were made, in cells of up to 28 atoms. The k-meshes have 48 to 144 points. The order's distortion, which is averaged out of the structure, is left out of these runs too. It lowers the calculated order, so the model can understate that order's stability and its ordering temperature.", "The Curie–Weiss temperature is much rougher than an ordering temperature, and can have the wrong sign where couplings compete.", "With the same couplings, quantum spins S would have mean-field and Curie–Weiss temperatures (S + 1)/S times as large as these classical ones.", "The remaining notes are on the crystal's structure and ground state.", "A partly filled 5f shell has several states in r²SCAN, and a calculation can end in one that is up to 0.1 eV per atom above the lowest, with another gap and another ranking of the magnetic orders.", "r²SCAN puts the filled 5f levels of plutonium too high and the empty ones too low, so the real gap may be much wider than r²SCAN's.", "With spin–orbit coupling a gap in r²SCAN is usually too narrow, so it needn't be nearer the real one than the gap without.", "r²SCAN can choose the wrong magnetic order, or give one to a crystal that really has none."], "caution": "Some of these results are doubtful; see the notes after them.", "structure": {"cell": {"a": 3.874, "c": 8.257}, "sites": [["Pu", "2d", "1/3", "2/3", 0.3173], ["C", "1a", 0, 0, 0], ["O", "2d", "1/3", "2/3", 0.602], ["N", "2c", 0, 0, 0.1486]], "relaxed_in": "r²SCAN", "starting_structure": "a calculated one, made by putting other elements into a structure from the Materials Project or the Crystallography Open Database and relaxing it with the learned potential PET-OMat"}, "values": {"neel_temperature_K": null}, "ground_state": {"method": "r²SCAN", "program": "dft", "energy_above_hull_meV_per_atom": 0, "magnetic_order": "antiferromagnetic"}, "notes_on_the_results": {"notes": ["The fit is too poor for any of the figures below to be given as a value. Such a misfit comes from couplings of more than two spins, from orbitals that are filled differently in different orders, or from longer couplings than could be fitted.", "They are fitted to E = −Σ J e·e over pairs of unit vectors, so a positive J favours parallel spins. There are 7 couplings, out to 6.9 Å, which take in those of longer bonds. Of the couplings, 5 are too small to tell from none, and taken as none. The fit misses the energies by 16 meV per spin, where those energies span 100 meV per spin. The spins are Pu 5.0 μB, by the orders' net moments. Spin–orbit coupling is left out, and the functional describes the f moments of Pu badly, so what follows may be far from the truth.", "The chief couplings in meV, each with the first atom's number of such neighbours and how their spins lie: Pu–Pu −12.2 (3 at 5.70 Å, opposed), +9.0 (6 at 6.64 Å, opposed).", "All of one atom's couplings add up to: Pu −17.2 meV. In such a sum each counts as positive where it favours this order. In the model, parallel spins lie 17 meV per spin below this order, with the structure held.", "Cooled in UppASD, the model ends in another collinear order, 54 meV per spin below this order. In that state the Pu–Pu pairs at 6.64 Å that are opposed in this order have a mean cosine of +1.00.", "In a classical Monte Carlo (UppASD) the cooled state orders at 293 K, against 349 K in mean field. That state isn't the collinear order that was calculated. The Curie–Weiss temperature is +67 K for these classical spins.", "The remaining notes are on the crystal's structure and ground state.", "The ground state's moments on plutonium are the spins alone, without the orbital moments that spin–orbit coupling brings. The real moments on plutonium, and their order, may be quite different, or they may vanish.", "A distortion to a lower symmetry strains the crystal by up to 1.1% and shifts atoms by up to 0.06 Å, which is averaged out in the structure that is given."]}, "run_times": {"this_property": ["r²SCAN single point, 12 runs (spin-polarised): from 15 s (14 atoms, 96 k-points) to 8.5 min (28 atoms, 48 k-points) on 16 vCPUs, summing to 34 min.", "r²SCAN single point, 3 runs (14 atoms, 144 k-points, spin-polarised): 86 s to 2.0 min each on 4 vCPUs (Intel Xeon), summing to 5.3 min.", "UppASD, classical Heisenberg Monte Carlo temperature scan with the model's ground state (8 spins and 36 couplings per cell, supercells of some thousands of spins): 24 s on 16 vCPUs (AMD EPYC).", "Together these used 9.5 vCPU-hours."]}}